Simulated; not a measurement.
{"formula": "SrRuO3", "space_group": "Pnma", "property": "vacancy", "of": {"defect": "O vacancy", "site": ["O", "8d", 0.2206, 0.5291, 0.7208], "charge": 0}, "method": {"name": "r²SCAN supercell, relaxed in a fixed cell", "program": "dft", "known_error": "In 25 pure metals the vacancy's energy was 0.3 eV from the measured one on average and up to 1.1 eV off, and O's in twelve oxides 0.8 eV and up to 1.9; no alloy or metallic compound was checked, and of magnetic compounds only two oxides, whose O vacancies were 0.3 and 0.9 eV too high."}, "notes": ["It is in a ferromagnetic supercell of 80 atoms that repeats every 11.1 Å.", "In the compound the chemical potential of O is at most its element's, and wherever it is lower, the vacancy costs less by as much.", "An element's sites are numbered in the order in which the structure lists them.", "The remaining notes are on the crystal's structure and ground state.", "Without a U, r²SCAN can turn an insulating oxide or halide with moments into a metal.", "r²SCAN can give a metal moments that are too large, or that the real one lacks, and can choose the wrong order."], "caution": "The crystal's structure or ground state is in some doubt; see the notes after the results.", "structure": {"cell": {"a": 5.543, "b": 7.848, "c": 5.579}, "sites": [["Sr", "4c", 0.0227, 0.25, 0.4968], ["Ru", "4a", 0, 0, 0], ["O", "4c", 0.4957, 0.25, 0.556], ["O", "8d", 0.2206, 0.5291, 0.7208]], "relaxed_in": "r²SCAN", "starting_structure": "a calculated one from the Materials Project"}, "values": {"formation_energy_with_its_atom_put_in_its_element_eV": 3.99, "the_same_with_no_atom_moved_eV": 4.26, "element_as": "O₂ molecules", "change_of_net_moment_muB": 0.0}, "ground_state": {"method": "r²SCAN", "program": "dft", "energy_above_hull_meV_per_atom": 0, "magnetic_order": "ferromagnetic"}, "notes_on_the_results": {"notes": ["Of the sites that DFT relaxed, the cheapest is O2.", "Relaxing moves the nearest atoms: 2 Ru by 0.07 to 0.17 Å inwards.", "A learned potential (PET-OMat) gave DFT its first guesses, and found no other low minimum by pushing the atoms around this vacancy. Also relaxed: O1, 0.04 eV higher (its largest move is Ru's 0.13 Å).", "The remaining notes are on the crystal's structure and ground state.", "The ground state leaves out spin–orbit coupling, which is strong on Ru, and can change or remove the moments, and with them the order and any gap."]}, "run_times": {"this_property": ["The learned potential PET-OMat, relaxations of a supercell with a vacancy (79 atoms, 2 defect positions): 39 s on 16 vCPUs (AMD EPYC).", "r²SCAN relaxation in a fixed cell, 3 runs (16 k-points, spin-polarised): from 6.8 min (79 atoms, 5 steps) to 17 min (79 atoms, 10 steps) on 16 vCPUs (AMD EPYC), summing to 37 min.", "r²SCAN single point, 4 runs (spin-polarised): from 35 s (20 atoms, 576 k-points) to 1.8 h (79 atoms, 144 k-points) on 16 vCPUs (AMD EPYC), summing to 2.0 h.", "r²SCAN single point (20 atoms, 64 k-points, spin-polarised): 19 s on 4 vCPUs (AMD EPYC).", "r²SCAN single point (79 atoms, 144 k-points, spin-polarised): 31 min on 32 vCPUs (Intel Xeon).", "Together these used 58 vCPU-hours.", "Its runs, timed or not, include those on the perfect crystal, but not any shared ones behind its element's energy."]}}